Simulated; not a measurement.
{"formula": "Mg4Ni5Sb4", "space_group": "R3m", "property": "relaxed structure and formation energy", "method": {"name": "r²SCAN", "program": "dft", "known_error": "On compounds other than oxides and halides in our tests, it missed measured formation enthalpies by 0.06 eV per atom and volumes by 1.6% on average. Its competing phases and elements may have used any of our builds. Put on one zero, their energies agreed within 0.13 meV per atom in nine of ten, but about one magnetic run in fifty ended in another state."}, "notes": ["A learned potential took the relaxation's first steps, and DFT finished it. No distortion of lower symmetry was looked for, except any that an order of spins or orbitals brings, so the crystal may be unstable against one.", "The values with spin–orbit coupling rest on a further run, with no atom moved. All the others leave it out.", "The hull is built from a list of measured and predicted phases of these elements, in the same method. Most of those were relaxed by a learned potential and then loosely by DFT, which in a few left the potential's cell as it was.", "In our tests the cohesive energies of 22 transition metals missed by 0.4 eV per atom on average, and a compound carries its elements' errors in proportion.", "The states at the Fermi level are averaged over about 0.1 eV.", "A label such as Mg1 counts that element's sites, in the structure's order.", "The formation energy is relative to hcp Mg, ferromagnetic fcc Ni and rhombohedral Sb.", "Our list of phases has no other structure of this formula, so none was compared."], "structure": {"cell": {"a": 4.289, "c": 41.778}, "sites": [["Mg", "3a", 0, 0, 0], ["Mg", "3a", 0, 0, 0.2446], ["Mg", "3a", 0, 0, 0.497], ["Mg", "3a", 0, 0, 0.7477], ["Ni", "3a", 0, 0, 0.0605], ["Ni", "3a", 0, 0, 0.3087], ["Ni", "3a", 0, 0, 0.5614], ["Ni", "3a", 0, 0, 0.8101], ["Ni", "3a", 0, 0, 0.935], ["Sb", "3a", 0, 0, 0.1227], ["Sb", "3a", 0, 0, 0.373], ["Sb", "3a", 0, 0, 0.6233], ["Sb", "3a", 0, 0, 0.8714]], "relaxed_in": "r²SCAN", "before_relaxation": {"source": "a calculated one from the Open Quantum Materials Database", "space_group": "R3m", "cell": {"a": 4.32, "c": 42.004}, "sites": [["Mg", "3a", 0, 0, 0], ["Mg", "3a", 0, 0, 0.2446], ["Mg", "3a", 0, 0, 0.4969], ["Mg", "3a", 0, 0, 0.7474], ["Ni", "3a", 0, 0, 0.0604], ["Ni", "3a", 0, 0, 0.309], ["Ni", "3a", 0, 0, 0.561], ["Ni", "3a", 0, 0, 0.8097], ["Ni", "3a", 0, 0, 0.9352], ["Sb", "3a", 0, 0, 0.1228], ["Sb", "3a", 0, 0, 0.373], ["Sb", "3a", 0, 0, 0.6235], ["Sb", "3a", 0, 0, 0.8712]]}}, "values": {"formation_energy_eV_per_atom": -0.375, "energy_above_hull_meV_per_atom": 30, "cohesive_energy_eV_per_atom": 3.47, "band_gap_eV": 0.0, "states_at_fermi_level_per_eV_per_atom": 0.45, "unenhanced_sommerfeld_coefficient_mJ_per_K2_per_mol_of_atoms": 1.06, "density_g_per_cm3": 6.57, "volume_Å3_per_atom": 17.07, "magnetic_order": "none", "formation_energy_with_spin_orbit_eV_per_atom": -0.372, "band_gap_with_spin_orbit_eV": 0.0, "states_at_fermi_level_with_spin_orbit_per_eV_per_atom": 0.45, "dimensions_of_bonding": 3, "is_polar": true, "nearest_neighbours_Å": {"Mg–Ni": 2.53, "Ni–Sb": 2.56}, "neighbours": {"Mg1": "5 Ni (1 at 2.53, 3 at 2.68 and 1 at 2.71 Å) and 6 Sb (3 at 2.98 and 3 at 3.07 Å)", "Mg2": "7 Ni (3 at 2.57, 3 at 2.67 and 1 at 2.68 Å) and 3 Sb at 2.98 Å [3 more Sb at 3.12 Å]", "Mg3 and Mg4": "4 Ni at 2.61 to 2.69 Å and 6 Sb at 3.01 to 3.03 Å", "Ni1 and Ni4": "4 Mg at 2.53 to 2.62 Å and 4 Sb at 2.56 to 2.63 Å", "Ni2": "4 Sb (3 at 2.60 and 1 at 2.68 Å), 4 Mg at 2.68 Å and 3 Ni at 3.00 Å", "Ni3": "4 Mg (3 at 2.57 and 1 at 2.69 Å), 4 Sb (1 at 2.59 and 3 at 2.66 Å) and 3 Ni at 3.00 Å", "Ni5": "4 Sb (3 at 2.64 and 1 at 2.66 Å), 4 Mg (3 at 2.67 and 1 at 2.71 Å) and 6 Ni at 3.00 Å", "Sb1 and Sb2": "4 Ni at 2.60 to 2.68 Å and 6 Mg at 2.98 to 3.03 Å", "Sb3": "7 Ni (1 at 2.59, 3 at 2.60 and 3 at 2.64 Å) and 6 Mg (3 at 3.07 and 3 at 3.12 Å)", "Sb4": "5 Ni (1 at 2.56 and 4 at 2.66 Å) and 6 Mg (3 at 2.98 and 3 at 3.01 Å)"}, "lowest_mixture_of_other_formulas": [{"formula": "MgNiSb", "space_group": "F-43m", "share_of_atoms": 0.923, "formation_energy_eV_per_atom": -0.439, "structure_is_from": "the Materials Project"}, {"formula": "Ni", "share_of_atoms": 0.077}], "energy_above_that_mixture_meV_per_atom": 30}, "notes_on_the_results": {"notes": ["The relaxed crystal is itself among the listed phases, one from OQMD.", "No lower state came from starting with parallel or opposed spins."]}, "run_times": {"relaxation_and_ground_state": ["The learned potential PET-OMat, first guess at the structure, which DFT may not use (13 atoms): 9 s on 4 vCPUs (AMD EPYC).", "r²SCAN single point, 7 runs (13 atoms): from 14 s (128 k-points, light settings) to 34 s (432 k-points) on 4 vCPUs (AMD EPYC), summing to 2.8 min.", "r²SCAN single point, 3 runs (26 atoms, 64 k-points, spin-polarised, light settings): 18 to 38 s each on 16 vCPUs (AMD EPYC), summing to 91 s.", "r²SCAN relaxation (13 atoms, 196 k-points, 5 steps): 15 s on 16 vCPUs (AMD EPYC).", "r²SCAN single point with band energies (13 atoms, 256 k-points, bands at 111 k-points): 18 s on 16 vCPUs (AMD EPYC).", "r²SCAN single point with density of states (13 atoms, 100 k-points, 800-point k-mesh for the density of states): 13 s on 16 vCPUs (AMD EPYC).", "r²SCAN+SOC single point with density of states (13 atoms, 100 k-points, 800-point k-mesh for the density of states): 39 s on 16 vCPUs (AMD EPYC).", "Together these used 59 vCPU-minutes."]}}